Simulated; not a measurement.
{"formula": "Cu2ZnSnS4", "space_group": "I-42m", "property": "electric field gradients and quadrupole couplings", "method": {"name": "r²SCAN", "program": "dft", "known_error": "In our tests on 74 crystals, 83 quadrupole couplings of various elements lay typically 10% from the measured ones, and within 25% four times in five, though small ones can be far off."}, "notes": ["The gradients are for atoms at rest. Vzz is the tensor's principal value of largest size. A coupling is the size of eQVzz/h, for the isotope's tabulated quadrupole moment Q (Stone, IAEA, INDC(NDS)-0833, 2021).", "Spin–orbit coupling is left out, which can move the gradients at and beside Sn. In our tests it moved some heavy elements' by next to nothing, and Bi's in Bi₂Se₃ by over half.", "The remaining notes are on the crystal's structure and ground state.", "The ground state's two gaps alone don't show whether spin–orbit coupling has inverted the bands.", "r²SCAN puts Cu's and Ag's filled d levels too high, so such a compound's gap is typically 0.6 to 1.1 eV too narrow, and can close."], "values": {"sites": {"Cu": {"Vzz_1e21_V_per_m2": -1.18, "asymmetry": 0.0, "Vzz_axis": "along c", "isotope": "63Cu", "quadrupole_coupling_size_MHz": 6.25, "highest_NQR_line_MHz": 3.13}, "Zn": {"Vzz_1e21_V_per_m2": 0.33, "asymmetry": 0.0, "isotope": "67Zn", "quadrupole_coupling_size_MHz": 0.967, "highest_NQR_line_MHz": 0.29}, "Sn": {"Vzz_1e21_V_per_m2": 1.45, "asymmetry": 0.0}, "S": {"Vzz_1e21_V_per_m2": 10.7, "asymmetry": 0.39, "isotope": "33S", "quadrupole_coupling_size_MHz": 18.0, "highest_NQR_line_MHz": 9.24}}}, "structure": {"cell": {"a": 5.404, "c": 10.857}, "sites": [["Cu", "4d", 0, 0.5, 0.25], ["Zn", "2a", 0, 0, 0], ["Sn", "2b", 0, 0, 0.5], ["S", "8i", 0.2425, 0.2425, 0.1328]], "relaxed_in": "r²SCAN", "starting_structure": "a calculated one from the Materials Project"}, "ground_state": {"method": "r²SCAN", "program": "dft", "energy_above_hull_meV_per_atom": 5, "magnetic_order": "none"}, "notes_on_the_results": {"notes": ["By Löwdin's projections, Cu's d orbitals hold 9.80 electrons, and dxy + dx²−y² − (dxz + dyz)/2 − dz² is −0.02, with z along the axis of Vzz. These counts move charge from anions to cations, so they compare only between sites with like neighbours, and to about 0.03 electron. A positive imbalance makes Vzz more positive, but uneven p orbitals, which aren't counted, often outweigh it."]}, "run_times": {"this_property": ["r²SCAN single point with electric field gradients (8 atoms, 245 k-points): 9 s on 4 vCPUs (AMD EPYC).", "r²SCAN single point (8 atoms, 245 k-points): 9 s on 4 vCPUs (AMD EPYC).", "Together these used 72 vCPU-seconds."]}}